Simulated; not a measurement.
{"formula": "ZnTaO3F", "space_group": "P-1", "property": "point defect", "of": {"defect": "Eu on Zn's site"}, "method": {"name": "r²SCAN supercell at one k-point, searched from several starting structures in PBEsol, relaxed in VASP, given its energies by single points in our DFT code, corrected for its size, and set against HSE06's band edges", "program": "VASP 6.6.1 for the supercells' structures, with our DFT code for their energies, our DFT code for the band edges and the permittivity, and pydefect 0.10.1 for the correction", "known_error": "Levels of a 4f shell weren't checked against measurement, but in r²SCAN Eu's lay 1.1 and 2.9 eV nearer the valence band, in two crystals, than an empirical model of spectra puts them; formation energies were 0.5 eV off for Schottky and Frenkel pairs, nearly all in halides, and a like calculation of neutral oxygen vacancies was 0.8 eV off. All those tests but the oxygen vacancies' had VASP's energies for the supercells, and not our DFT code's. The cells weren't relaxed again in our DFT code, which would usually change the energies only slightly. A capture's relaxation and emission peak are more sensitive to that."}, "notes": ["Charges from +5 to −1 were calculated, in a supercell of 72 atoms whose images lie 9.9 Å apart. There, at one mean-value k-point, away from Γ, VASP relaxed 27 defect structures with PBEsol, and then, with r²SCAN, the best at each charge that the defect held. A relaxation stops, often at its first step in the second functional, once it is predicted to gain under 4 meV more in the first or 8 meV in the second, and that gain is counted. One that runs out of steps may have up to 50 meV left. The size correction (after Kumagai and Oba) uses a static permittivity of 8.0 to 17.6 by axis.", "Where Eu has a partly filled d or f shell, its levels are less sure, since r²SCAN misplaces such a shell. Spin–orbit coupling is left out, though it is strong in the f shell of Eu.", "The remaining notes are on the crystal's structure and ground state.", "In a wide-gap oxide of Ti, V, Nb, Ta, Mo or W, the gap in r²SCAN is typically 0 to 15% below the measured edge of absorption, by our tests."], "caution": "Some of these results are doubtful; see the notes after them.", "values": {"host_band_gap_eV": 5.98, "stable_charges": [2, 1, 0], "transition_levels": [{"charges": "+2/+1", "above_valence_band_eV": 0.83, "below_conduction_band_eV": 5.15}, {"charges": "+1/0", "above_valence_band_eV": 3.68, "below_conduction_band_eV": 2.29}], "formation_energy_with_fermi_level_at_valence_band_top_eV": {"+2": -2.65, "+1": -1.83, "0": 1.86}, "formation_energy_with_fermi_level_in_mid_gap_eV": 1.16, "growth_for_these_energies": {"favours_the_defect": "most", "chemical_potentials_from_elements_at_0_K_eV": {"Eu": -5.04, "Zn": 0.0}, "in_equilibrium_with": ["the phases into which the crystal would decompose, in its place", "elemental Zn", "solid ZnF₂ from the Materials Project", "solid Eu₂F₅ from our own calculations"]}, "unpaired_electrons": {"+2": 5, "+1": 6, "0": 7}, "capture_of_a_carrier": {"charge_before": 0, "captures": "hole", "zero_phonon_line_eV": 3.68, "relaxation_energy_eV": 0.79, "mean_phonon_energy_meV": 67, "huang_rhys_factor": 11.9, "classical_barrier_to_nonradiative_capture_eV": 2.63, "emission_peak_if_radiative_eV": 2.89, "emission_width_at_300_K_eV": 0.58}}, "structure": {"cell": {"a": 3.788, "b": 6.655, "c": 6.503, "alpha": 69.05, "beta": 88.51, "gamma": 87.3}, "sites": [["Zn", "2i", 0.1253, 0.3488, 0.2076], ["Ta", "2i", 0.2494, 0.1603, 0.7856], ["O", "2i", 0.212, 0.384, 0.9021], ["O", "2i", 0.2431, 0.3097, 0.4955], ["O", "2i", 0.2504, 0.9191, 0.1417], ["F", "2i", 0.2679, 0.8665, 0.739]], "relaxed_in": "r²SCAN", "starting_structure": "a calculated one from the Open Quantum Materials Database"}, "ground_state": {"method": "r²SCAN", "program": "our DFT code", "energy_above_hull_meV_per_atom": 33, "magnetic_order": "none"}, "notes_on_the_results": {"notes": ["Aligned by the mean electrostatic potential, HSE06's valence-band top lies 0.87 eV below r²SCAN's, and its conduction-band bottom 0.38 eV above r²SCAN's, whose gap is 4.72 eV with the supercell's settings. These values leave out spin–orbit coupling, which narrows the ground state's gap by 0.02 eV. Unless it is said below, a deep level stays put while those edges move, so its depth changes by that edge's shift.", "The formation energies and levels are from single points in our DFT code with r²SCAN, at the same k-point, on the structures that VASP relaxed: the perfect cell's and the defect's at charges of +2, +1 and 0. The elements' energies are our DFT code's too, as the chemical potentials are. The structures, the spins, the orbitals that decide which states count and the relaxation that follows a capture are VASP's. So are r²SCAN's own gap and band edges above, and the energy by which the perfect crystal traps a carrier, which therefore compares only roughly with the energies here. Any other structure's energy is VASP's, plus the two codes' difference at the nearest of those charges.", "At a charge of +1, with six unpaired electrons and 97% of the atoms' spin on one Eu, it has 3 O at 2.11 to 2.37 Å and 2 F at 2.33 Å, where Zn had 3 O at 1.86 to 2.06 Å and 1 F at 2.05 Å, and lies 0.4 Å off the site. At a charge of 0, with seven unpaired electrons and 96% of the atoms' spin on one Eu, it has 4 O at 2.21 to 2.69 Å and 2 F at 2.35 to 2.41 Å, where Zn had 3 O at 1.86 to 2.06 Å and 1 F at 2.05 Å, and lies 0.3 Å off the site. At a charge of +2, with five unpaired electrons and 85% of the atoms' spin on one Eu, it has 4 O at 2.09 to 2.48 Å and 2 F at 2.26 to 2.36 Å, where Zn had 3 O at 1.86 to 2.06 Å and 1 F at 2.05 Å, and lies 0.4 Å off the site, and 3 Zn atoms have moved 0.9 Å off their sites.", "These energies put the crystal 33 meV per atom above its competing phases of other formulas, so it is taken as level with them, which narrows the chemical potentials' range or fixes them.", "At a charge of 0 the defect can capture a hole from the valence-band top, which frees 3.68 eV. The atoms then move, by 2.6 amu^½ Å in mass-weighted distance, and give 0.79 eV to phonons, so the emission peaks at 2.89 eV. Of that relaxation, 0.36 eV is the correction for the cell's size, mostly for the ions' polarisation beyond it. The motion and its forces are only those within the cell. By the forces that set off that motion, the phonons' mean energy is 67 meV, and so the Huang–Rhys factor is 12. That makes the band 0.54 eV wide at half its height in the cold, and 0.58 eV at 300 K. The two states' parabolas cross 2.6 eV up, which is the classical barrier to capture without light. Any error in HSE06's gap passes into these energies. Stiff modes rule the phonons' mean energy, so the Huang–Rhys factor is a lower bound. This isn't the light of a transition within Eu's own d or f shells, which wasn't calculated. The hole is taken from its band's edge, though by this method it first traps itself in this crystal, by 0.71 eV, which would lower the zero-phonon line by as much. In our tests in GaN, this method's emission peaks were 0.15 to 0.9 eV too low.", "F₂ and O₂ are taken as no richer than at 1000 K and 1 bar, and all else is at 0 K. With the Fermi level less than 1.83 eV above the valence-band top its energy is below zero, so it would form until it had pushed the Fermi level back. The supercell's shape and volume were held, and the strain around this Eu reaches its images, so the formation energies may be too high or too low.", "The level (+2/+1) lies inside r²SCAN's own valence band, and would leave the gap if it moved with that edge to HSE06's. By this method, the last hole at a charge of +2 is bound hardly more deeply, if at all, than one that traps itself in the perfect crystal, which gains 0.71 eV with its self-interaction avoided. So it may belong or pass to the host, and that charge may not be stable. Each charge's spin was set by Hund's rule. Only the nearest neighbours are listed, so longer bonds may be left out. In such a compound of Ta, HSE06's gap may be too wide as well as too narrow, and the levels' depths err with it. The edges' error also passes into the formation energies of charged states, and of those with a shallow or localised carrier."]}, "run_times": {"this_property": ["Our DFT code, r²SCAN single point (12 atoms, 54 k-points): 10 s on 4 vCPUs (AMD EPYC).", "Our DFT code, HSE06 single point with band energies (12 atoms, 45 k-points, bands at 8 k-points): 94 s on 16 vCPUs (AMD EPYC).", "Our DFT code, r²SCAN single point with band energies (12 atoms, 128 k-points, bands at 4 k-points): 14 s on 4 vCPUs (AMD EPYC).", "Our DFT code, r²SCAN DFPT Γ-point phonons, permittivity and Born charges with their ground state (12 atoms, 54 k-points, further k-points of its own for the field's response): 24 s on 16 vCPUs (AMD EPYC).", "pydefect, finite-size charge corrections, 31 runs: 2 to 4 s each on 4 vCPUs, summing to 81 s.", "Our DFT code, r²SCAN single point, 4 runs (72 atoms, 1 k-point): from 33 s to 97 s (spin-polarised, charged cell) on 4 vCPUs (Intel Xeon), summing to 5.2 min.", "Its runs, timed or not, include those on the perfect crystal, and any on an element, but not those behind its hull of competing phases."]}}